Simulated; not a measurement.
{"formula": "C4H12Cl4FeP", "space_group": "P6_3mc", "property": "relaxed structure and formation energy", "method": {"name": "r²SCAN+rVV10", "program": "dft", "known_error": "On molecular and organic crystals with hydrogen in our tests, none with a Hubbard U, it put 14 formation energies 0.1 eV per atom below their measured enthalpies, and made volumes 5% too small, on average. Its competing phases and elements may have used any of our builds. Put on one zero, their energies agreed within 0.13 meV per atom in nine of ten, but about one magnetic run in fifty ended in another state."}, "notes": ["A learned potential took the relaxation's first steps, and DFT finished it. No distortion of lower symmetry was looked for, except any that an order of spins or orbitals brings, so the crystal may be unstable against one.", "The hull is built from a list of measured and predicted phases of these elements, in the same method. Most of those were relaxed by a learned potential and then loosely by DFT, which in a few left the potential's cell as it was.", "In our tests the cohesive energies of 22 transition metals missed by 0.4 eV per atom on average, and a compound carries its elements' errors in proportion.", "The formation energy leaves out zero-point energy, which matters with so much hydrogen.", "The cohesive energy is relative to free atoms, and not to free molecules.", "The groups are judged by their atoms' distances, and leave out bonds to metals.", "A label such as C1 counts that element's sites, in the structure's order.", "Our list of phases has no other structure of this formula, so none was compared.", "Its gap is called direct or indirect in the zone of the magnetic cell, which is twice as large as the crystal's primitive cell and folds its bands.", "Without a U, the gap in r²SCAN+rVV10 of a compound with moments on an open d shell can be several times too narrow.", "r²SCAN+rVV10 can choose the wrong magnetic order, or give one to a crystal that really has none."], "values": {"formation_energy_eV_per_atom": -0.512, "energy_above_hull_meV_per_atom": 0, "cohesive_energy_eV_per_atom": 3.81, "band_gap_eV": 2.34, "gap_is_direct": true, "least_direct_gap_eV": 2.34, "density_g_per_cm3": 1.64, "volume_Å3_per_atom": 13.31, "magnetic_order": "antiferromagnetic", "kind_of_order_is_decided_in_this_method": true, "net_moment_μB_per_formula_unit": 0.0, "covalent_groups_of_non_metals_per_formula_unit": {"C4H12P": 1}, "dimensions_of_bonding": 0, "is_polar": true, "nearest_neighbours_Å": {"C–H": 1.09, "C–P": 1.79, "Fe–Cl": 2.2}, "neighbours": {"Fe": "4 Cl at 2.20 Å [FeCl₄ tetrahedron]", "C1 and C2": "3 H at 1.09 Å and 1 P at 1.79 Å", "P": "4 C at 1.79 Å", "H1, H2 and H3": "1 C at 1.09 Å", "Cl1 and Cl2": "1 Fe at 2.20 Å"}, "lowest_mixture_of_other_formulas": [{"formula": "C4H12PCl", "space_group": "P6_3mc", "share_of_atoms": 0.818, "formation_energy_eV_per_atom": -0.318, "structure_is_by_analogy": true}, {"formula": "FeCl3", "space_group": "R-3", "share_of_atoms": 0.182, "formation_energy_eV_per_atom": -1.153, "structure_is_from": "the Materials Project"}], "energy_above_that_mixture_meV_per_atom": -42}, "structure": {"cell": {"a": 7.472, "c": 12.114}, "sites": [["Fe", "2a", 0, 0, -0.0035], ["C", "2b", "1/3", "2/3", 0.0951], ["C", "6c", 0.4635, 0.5365, 0.2914], ["P", "2b", "1/3", "2/3", 0.2425], ["H", "6c", 0.2537, 0.7463, 0.0658], ["H", "6c", 0.4632, 0.5368, 0.3814], ["H", "12d", -0.0051, 0.3779, 0.2608], ["Cl", "2a", 0, 0, 0.3148], ["Cl", "6c", 0.1611, 0.8389, 0.5542]], "relaxed_in": "r²SCAN+rVV10", "before_relaxation": {"source": "a calculated one from the Materials Project", "space_group": "P6_3mc", "cell": {"a": 8.119, "c": 13.273}, "sites": [["Fe", "2a", 0, 0, 0], ["C", "2b", "1/3", "2/3", 0.1083], ["C", "6c", 0.4535, 0.5465, 0.2883], ["P", "2b", "1/3", "2/3", 0.2434], ["H", "6c", 0.2594, 0.7406, 0.0816], ["H", "6c", 0.4528, 0.5472, 0.3711], ["H", "12d", 0.0208, 0.3994, 0.2604], ["Cl", "2a", 0, 0, 0.3335], ["Cl", "6c", 0.1489, 0.8511, 0.5542]]}}, "notes_on_the_results": {"notes": ["The strongest bonds, judged by their lengths, form separate C₄H₁₂P and FeCl₄ groups, and the shortest contact between those is H–H at 2.79 Å. That joins two of one kind of part, and not parts of different kinds. Between atoms other than H it is C–Cl at 3.77 Å.", "The formation energy is relative to ferromagnetic bcc Fe, graphite, black P (measured enthalpies usually start from red P or else from white P, which lies higher), H₂ molecules and Cl₂ molecules.", "The relaxed crystal is itself among the listed phases, one from the Materials Project, and the Materials Project or the COD lists a sample in its space group."]}, "run_times": {"relaxation_and_ground_state": ["The learned potential PET-OMat, first guess at the structure, which DFT may not use (44 atoms): 10 s on 4 vCPUs (Intel Xeon).", "r²SCAN+rVV10 single point, 14 runs (spin-polarised): from 10 s (44 atoms, 32 k-points, light settings) to 33 s (88 atoms, 24 k-points, light settings) on 16 vCPUs (AMD EPYC), summing to 4.6 min.", "r²SCAN+rVV10 single point (44 atoms, 18 k-points, light settings): 15 s on 4 vCPUs (Intel Xeon).", "r²SCAN+rVV10 relaxation, 4 runs (spin-polarised): from 20 s (44 atoms, 75 k-points, 2 steps) to 63 s (88 atoms, 54 k-points, 2 steps) on 16 vCPUs (AMD EPYC), summing to 2.4 min.", "r²SCAN+rVV10 single point with band energies, 2 runs (88 atoms, 54 k-points, spin-polarised): 1.7 min (bands at 26 k-points) and 2.5 min (bands at 46 k-points) on 16 vCPUs (AMD EPYC).", "Together these used 3.0 vCPU-hours."]}}